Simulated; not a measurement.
{"material": "P6₃/mmc Ti₂AlC(0001) on P4/mmm TiAl(110)", "family": "joints between two conductors", "design": {"substrate": "TiAl", "film": "Ti2AlC", "fit": 1}, "method": "One abrupt interface between two stoichiometric slabs in vacuum, at 0 K, with the film strained to the substrate. Indices are on the axes of each space group's standard setting. Each crystal was relaxed beforehand in r²SCAN+rVV10 in VASP. The learned potential PET-MAD ranked its faces and endings, and with D3 chose the arrangement, and but for magnetic metals and some other magnets set the film's thinning and inner displacements and each slab's far face, which DFT holds as they are. r²SCAN+rVV10 in our DFT code (PAW, 480 eV, dipole correction) relaxed up to 6 Å on each side of the interface, and the same atoms of each slab alone, for up to three pairs of endings. The values are those of the pair with the highest work of separation less the cost of its two cuts, which is the potential's less what the bare slabs gain in DFT.", "check_against_measurements": {"summary": "The works were compared with published values for 30 pairs. The 6 pairs of solid elements, whose values rest on estimated surface energies, were 0.27 J/m² off (root mean square), but the 24 of a metal on a carbide, nitride or boride, mostly measured as liquid drops and then raised by 28% (the median by which the solid metals' calculated surface energies exceed their liquids' measured surface tensions), were 1.3 J/m² too high on average, and their differences hardly beat predicting none (1.15 against 1.26 J/m²). The work functions of 41 faces, nearly all of elements, were 0.31 eV off, and 0.11 eV too low on average. Works between other compounds, and the distance, are unchecked. About a fifth of the library was added after this comparison: most of its magnets, ordered alloys and semimetals, every crystal of over 24 atoms, and those with Pr, Nd or a noble gas.", "properties": {"work of separation": {"bar": "missed, with an error in a change of 1.18 J/m², against a bar of 0.45 and 1.44 for predicting no change", "least_change_taken_as_resolved": "1.45 J/m²"}, "contact potential": {"bar": "missed, with an error in a change of 0.41 eV, against a bar of 0.30 and 0.82 for predicting no change", "least_change_taken_as_resolved": "0.45 eV"}}}, "warnings": ["Nothing tests how far the two crystals would react in time, or whether this interface could be grown. Other faces, endings or oxygen contents can give very different values."], "substrate": {"formula": "TiAl", "space_group": "P4/mmm", "lattice_lengths_A": [2.806, 2.806, 4.061], "face": "(110)", "cells_in_the_ending": 1, "outer_planes_before_relaxing": "TiAl, TiAl at 2.0 Å", "on_the_relaxed_bare_face": "each element's outermost atom lies at a depth of 0.0 Å for Al and 0.0 Å for Ti", "bare_work_function_eV": 4.2}, "film": {"formula": "Ti2AlC", "space_group": "P6_3/mmc", "lattice_lengths_A": [3.052, 3.052, 13.682], "face": "(0001)", "cells_in_the_ending": 1, "outer_planes_before_relaxing": "Ti, C at 1.1 Å, Ti at 2.3 Å", "on_the_relaxed_bare_face": "each element's outermost atom lies at a depth of 0.0 Å for Ti, 1.1 Å for C and 4.6 Å for Al", "note": "The lattice lengths are the unstrained crystal's, and the bare levels the strained film's.", "bare_work_function_eV": 4.82}, "fit": "12 cells of Ti₂AlC(0001) on 6 of TiAl(110), with [1-210] along [2-2-1], in 96.7 Å² and 168 atoms; the film is strained by +3.2% and −3.2% in the plane and +0.1% along its normal", "values": {"work_of_separation_J_per_m2": 3.58, "shortest_distance_across_A": 2.65, "contact_potential_eV": 0.62}, "standard_errors": {}, "definitions": {"work_of_separation_J_per_m2": "The energy to part the interface into two relaxed slabs, with the film still strained.", "shortest_distance_across_A": "The shortest distance between an atom of the substrate and one of the film.", "contact_potential_eV": "The film's work function less the substrate's, on the bare faces that join."}, "search": ["the learned potential PET-MAD, with D3's dispersion, relaxed 32 placings of 2 pairs of endings, and has a work of separation of 4.08 J/m² for this one", "TiAl ends, before relaxing and in one cell of its face, in TiAl, TiAl at 2.0 Å", "Ti₂AlC ends, before relaxing and in one cell of its face, in Ti, C at 1.1 Å, Ti at 2.3 Å", "TiAl's (110) is (100) on the fcc-like axes that are often used for it"], "other_endings": ["in the same DFT with Ti₂AlC ending in Al, Ti at 2.3 Å, which ranks 0.73 J/m² behind: contact potential +0.07 eV and work of separation 2.85 J/m², with a bare work function of 4.27 eV for Ti₂AlC and Al–Al nearest across (its joined cell's furthest atom, of Al, moved 1.85 Å; less sure, for a rearranged joined cell)"], "bonding": "shortest distance across 2.65 Å (Ti–Ti, the film's atom first); contacts within 1.17 times their covalent radii and 0.7 Å of both atoms' shortest: Ti–Ti 16.5 per nm² at 2.65–3.28 Å, Ti–Al 13.4 per nm² at 2.67–3.28 Å", "structure": {"cell_A": [[7.937, 4.061, 0.0], [-7.937, 8.123, 0.0], [0.0, 0.0, 38.4]], "symbols": "Ti Al Ti Al Ti Al Ti Al Ti Al Ti Al Ti Al Ti Al Ti Al Ti Al Ti Al Ti Al Ti Al Ti Al Ti Al Ti Al Ti Al Ti Al Ti Al Ti Al Ti Al Ti Al Ti Al Ti Al Ti Al Ti Al Ti Al Ti Al Ti Al Ti Al Ti Al Ti Al Ti Al Ti Al Ti Al Ti Al Al Ti C Ti Al Ti C Ti Al Ti C Ti Al Ti C Ti Al Ti C Ti Al Ti C Ti Al Ti C Ti Al Ti C Ti Al Ti C Ti Al Ti C Ti Al Ti C Ti Al Ti C Ti Al Ti C Ti Al Ti C Ti Al Ti C Ti Al Ti C Ti Al Ti C Ti Al Ti C Ti Al Ti C Ti Al Ti C Ti Al Ti C Ti Al Ti C Ti Al Ti C Ti Al Ti C Ti", "substrate_atoms": 72, "positions_from_the_learned_potential_A": [[-1.99, 4.06, 7.38], [-0.0, 6.09, 7.38], [3.97, 8.12, 9.35], [-1.98, 6.09, 9.31], [-1.98, 4.06, 11.31], [-3.97, 6.09, 11.31], [3.96, 8.12, 13.27], [-1.98, 6.07, 13.28], [-1.95, 3.98, 15.22], [-3.96, 6.04, 15.28], [3.94, 8.06, 17.25], [-1.95, 5.86, 17.18], [-1.99, 8.12, 7.38], [-0.0, 10.15, 7.38], [-3.97, 8.12, 9.35], [-1.98, 10.15, 9.31], [-1.98, 8.12, 11.31], [-3.97, 10.15, 11.31], [-3.95, 8.11, 13.28], [-1.99, 10.17, 13.29], [-1.99, 8.12, 15.25], [3.98, 2.06, 15.27], [-3.75, 8.0, 17.26], [-2.07, 10.37, 17.17], [-5.96, 8.12, 7.38], [-3.97, 10.15, 7.38], [0.0, 12.18, 9.35], [1.98, 2.03, 9.31], [-5.95, 8.12, 11.31], [-0.0, 2.03, 11.31], [-7.92, 8.13, 13.28], [2.01, 2.02, 13.28], [-5.89, 8.1, 15.25], [0.06, 2.01, 15.25], [0.05, 0.06, 17.25], [2.17, 1.98, 17.28], [1.98, 4.06, 7.38], [3.97, 6.09, 7.38], [0.0, 4.06, 9.35], [1.98, 6.09, 9.31], [1.98, 4.06, 11.31], [-0.0, 6.09, 11.31], [0.02, 4.05, 13.26], [1.96, 6.1, 13.27], [2.0, 4.07, 15.21], [-0.01, 6.07, 15.27], [0.09, 3.92, 17.23], [1.84, 6.19, 17.29], [1.98, 8.12, 7.38], [-3.97, 6.09, 7.38], [0.0, 8.12, 9.35], [1.98, 10.15, 9.31], [1.98, 8.12, 11.31], [-0.0, 10.15, 11.31], [-0.02, 8.13, 13.27], [1.98, 10.15, 13.28], [1.92, 8.14, 15.23], [-0.02, 10.19, 15.28], [-0.27, 8.2, 17.26], [1.97, 10.1, 17.33], [5.95, 4.06, 7.38], [-0.0, 2.03, 7.38], [3.97, 4.06, 9.35], [5.95, 6.09, 9.31], [5.95, 4.06, 11.31], [3.97, 6.09, 11.31], [3.96, 4.08, 13.26], [-1.98, 2.03, 13.25], [5.94, 4.15, 15.23], [3.92, 6.13, 15.24], [3.92, 4.26, 17.24], [-1.96, 2.05, 17.31], [-3.64, 3.73, 31.02], [-4.53, 5.28, 28.79], [2.52, 7.86, 27.63], [4.28, 7.75, 26.48], [-4.54, 5.25, 24.23], [4.31, 7.74, 21.96], [2.58, 7.87, 20.82], [-4.49, 5.33, 19.7], [-0.99, 2.04, 31.02], [-1.89, 3.59, 28.79], [5.17, 6.17, 27.63], [-1.01, 1.99, 26.48], [-1.89, 3.55, 24.23], [-1.02, 1.99, 21.94], [5.19, 6.17, 20.79], [-1.89, 3.65, 19.62], [-6.28, 8.47, 31.02], [0.76, 1.89, 28.79], [-0.12, 0.42, 27.63], [-6.3, 8.42, 26.48], [0.75, 1.86, 24.23], [-6.34, 8.42, 21.98], [-0.16, 0.41, 20.82], [0.68, 1.9, 19.65], [-3.64, 6.78, 31.02], [-4.53, 8.32, 28.79], [-5.42, 6.85, 27.63], [-3.65, 6.73, 26.48], [-4.54, 8.29, 24.23], [-3.66, 6.73, 21.99], [-5.44, 6.85, 20.86], [-4.61, 8.34, 19.73], [-0.99, 5.09, 31.02], [-1.89, 6.63, 28.79], [-2.77, 5.16, 27.63], [-1.01, 5.04, 26.48], [-1.89, 6.6, 24.23], [-0.99, 5.05, 21.96], [-2.74, 5.18, 20.84], [-1.88, 6.7, 19.7], [1.65, 3.39, 31.02], [0.76, 4.94, 28.79], [-0.12, 3.47, 27.63], [1.64, 3.35, 26.48], [0.75, 4.91, 24.23], [1.62, 3.36, 21.96], [-0.14, 3.49, 20.81], [0.78, 4.99, 19.69], [-3.64, 9.83, 31.02], [3.41, 3.25, 28.79], [2.52, 1.77, 27.63], [-3.65, 9.78, 26.48], [3.4, 3.22, 24.23], [-3.68, 9.77, 21.98], [2.47, 1.78, 20.84], [3.38, 3.21, 19.68], [-0.99, 8.13, 31.02], [-1.89, 9.68, 28.79], [-2.77, 8.2, 27.63], [-1.01, 8.08, 26.48], [-1.89, 9.65, 24.23], [-1.0, 8.08, 21.98], [-2.8, 8.21, 20.86], [-1.89, 9.63, 19.71], [1.65, 6.44, 31.02], [0.76, 7.99, 28.79], [-0.12, 6.51, 27.63], [1.64, 6.39, 26.48], [0.75, 7.95, 24.23], [1.67, 6.39, 21.96], [-0.1, 6.53, 20.82], [0.85, 8.0, 19.68], [4.3, 4.75, 31.02], [3.41, 6.29, 28.79], [2.52, 4.82, 27.63], [4.28, 4.7, 26.48], [3.4, 6.26, 24.23], [4.29, 4.7, 21.95], [2.54, 4.82, 20.81], [3.47, 6.28, 19.62], [-0.99, 11.18, 31.02], [6.05, 4.6, 28.79], [5.17, 3.13, 27.63], [-1.01, 11.13, 26.48], [6.04, 4.57, 24.23], [-1.02, 11.12, 21.97], [5.15, 3.1, 20.82], [6.03, 4.54, 19.62], [1.65, 9.49, 31.02], [0.76, 11.03, 28.79], [-0.12, 9.56, 27.63], [1.64, 9.44, 26.48], [0.75, 11.0, 24.23], [1.64, 9.42, 21.98], [-0.12, 9.54, 20.84], [0.73, 11.0, 19.71]], "relaxed_positions_A": [[-1.99, 4.06, 7.38], [-0.0, 6.09, 7.38], [3.97, 8.12, 9.35], [-1.98, 6.09, 9.31], [-1.98, 4.06, 11.31], [-3.97, 6.09, 11.31], [3.96, 8.11, 13.26], [-1.98, 6.06, 13.3], [-1.95, 3.97, 15.25], [-3.96, 6.03, 15.31], [3.93, 8.05, 17.28], [-1.95, 5.85, 17.22], [-1.99, 8.12, 7.38], [-0.0, 10.15, 7.38], [-3.97, 8.12, 9.35], [-1.98, 10.15, 9.31], [-1.98, 8.12, 11.31], [-3.97, 10.15, 11.31], [-3.95, 8.1, 13.28], [-1.99, 10.18, 13.31], [-2.0, 8.11, 15.27], [3.98, 2.07, 15.29], [-3.71, 8.04, 17.31], [-2.06, 10.39, 17.21], [-5.96, 8.12, 7.38], [-3.97, 10.15, 7.38], [0.0, 12.18, 9.35], [1.98, 2.03, 9.31], [-5.95, 8.12, 11.31], [-0.0, 2.03, 11.31], [-7.93, 8.13, 13.27], [2.01, 2.02, 13.29], [-5.88, 8.1, 15.24], [0.06, 2.0, 15.27], [0.06, 0.08, 17.3], [2.14, 1.96, 17.28], [1.98, 4.06, 7.38], [3.97, 6.09, 7.38], [0.0, 4.06, 9.35], [1.98, 6.09, 9.31], [1.98, 4.06, 11.31], [-0.0, 6.09, 11.31], [0.01, 4.04, 13.25], [1.96, 6.11, 13.28], [1.99, 4.08, 15.22], [-0.03, 6.06, 15.3], [0.1, 3.9, 17.28], [1.84, 6.19, 17.3], [1.98, 8.12, 7.38], [-3.97, 6.09, 7.38], [0.0, 8.12, 9.35], [1.98, 10.15, 9.31], [1.98, 8.12, 11.31], [-0.0, 10.15, 11.31], [-0.03, 8.13, 13.28], [1.98, 10.15, 13.29], [1.89, 8.12, 15.23], [-0.02, 10.21, 15.3], [-0.29, 8.19, 17.3], [1.98, 10.11, 17.33], [5.95, 4.06, 7.38], [-0.0, 2.03, 7.38], [3.97, 4.06, 9.35], [5.95, 6.09, 9.31], [5.95, 4.06, 11.31], [3.97, 6.09, 11.31], [3.96, 4.1, 13.25], [-1.98, 2.03, 13.27], [5.93, 4.16, 15.25], [3.91, 6.13, 15.26], [3.87, 4.24, 17.27], [-1.99, 2.04, 17.32], [-3.63, 3.7, 31.09], [-4.52, 5.24, 28.85], [2.53, 7.83, 27.69], [4.29, 7.71, 26.54], [-4.53, 5.21, 24.29], [4.32, 7.74, 22.01], [2.59, 7.86, 20.87], [-4.47, 5.31, 19.74], [-0.99, 2.0, 31.09], [-1.88, 3.55, 28.85], [5.17, 6.14, 27.69], [-1.0, 1.96, 26.54], [-1.89, 3.52, 24.29], [-1.01, 1.99, 21.98], [5.2, 6.17, 20.82], [-1.89, 3.65, 19.65], [-6.28, 8.43, 31.09], [0.77, 1.86, 28.85], [-0.12, 0.38, 27.69], [-6.29, 8.39, 26.54], [0.76, 1.83, 24.29], [-6.33, 8.42, 22.04], [-0.15, 0.41, 20.87], [0.7, 1.9, 19.7], [-3.63, 6.74, 31.09], [-4.52, 8.29, 28.85], [-5.41, 6.81, 27.69], [-3.65, 6.69, 26.54], [-4.53, 8.26, 24.29], [-3.65, 6.73, 22.04], [-5.43, 6.84, 20.9], [-4.61, 8.34, 19.78], [-0.99, 5.05, 31.09], [-1.88, 6.6, 28.85], [-2.76, 5.12, 27.69], [-1.0, 5.0, 26.54], [-1.89, 6.56, 24.29], [-0.98, 5.05, 22.01], [-2.74, 5.18, 20.88], [-1.86, 6.69, 19.75], [1.66, 3.36, 31.09], [0.77, 4.9, 28.85], [-0.12, 3.43, 27.69], [1.64, 3.31, 26.54], [0.76, 4.87, 24.29], [1.63, 3.35, 22.01], [-0.13, 3.48, 20.85], [0.79, 4.98, 19.73], [-3.63, 9.79, 31.09], [3.41, 3.21, 28.85], [2.53, 1.74, 27.69], [-3.65, 9.74, 26.54], [3.4, 3.18, 24.29], [-3.66, 9.77, 22.03], [2.48, 1.78, 20.89], [3.39, 3.21, 19.74], [-0.99, 8.1, 31.09], [-1.88, 9.64, 28.85], [-2.76, 8.17, 27.69], [-1.0, 8.05, 26.54], [-1.89, 9.61, 24.29], [-0.99, 8.08, 22.04], [-2.79, 8.2, 20.9], [-1.86, 9.61, 19.76], [1.66, 6.4, 31.09], [0.77, 7.95, 28.85], [-0.12, 6.47, 27.69], [1.64, 6.36, 26.54], [0.76, 7.92, 24.29], [1.69, 6.39, 22.01], [-0.09, 6.53, 20.87], [0.86, 7.98, 19.72], [4.3, 4.71, 31.09], [3.41, 6.26, 28.85], [2.53, 4.78, 27.69], [4.29, 4.66, 26.54], [3.4, 6.23, 24.29], [4.3, 4.7, 22.0], [2.55, 4.82, 20.86], [3.48, 6.28, 19.66], [-0.99, 11.14, 31.09], [6.06, 4.57, 28.85], [5.17, 3.09, 27.69], [-1.0, 11.09, 26.54], [6.05, 4.53, 24.29], [-1.01, 11.12, 22.02], [5.17, 3.09, 20.87], [6.03, 4.52, 19.65], [1.66, 9.45, 31.09], [0.77, 11.0, 28.85], [-0.12, 9.52, 27.69], [1.64, 9.4, 26.54], [0.76, 10.96, 24.29], [1.66, 9.42, 22.03], [-0.1, 9.53, 20.89], [0.74, 11.01, 19.75]], "largest_force_eV_per_A": 0.029}, "run_times": ["structure search with the learned potential PET-MAD and D3 (168 atoms): 248 s on 16 vCPUs (AMD EPYC).", "r²SCAN+rVV10 relaxation of a slab in our DFT code, 5 runs (72 to 168 atoms): 50 to 278 s each on 16 vCPUs (AMD EPYC, Intel Xeon).", "r²SCAN+rVV10 single point of a slab in our DFT code, 5 runs (72 to 168 atoms): 85 to 478 s each on 16 vCPUs (AMD EPYC)."]}